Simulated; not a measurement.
{"formula": "Nb12WO33", "space_group": "C2", "property": "lattice thermal conductivity", "of": {"temperature_K": 600}, "method": {"name": "the phonons' Boltzmann equation with three-phonon, four-phonon and isotope scattering, and wave-like tunnelling between branches, on forces from r²SCAN", "program": "The DFT code, phono3py 4.13 and FourPhonon 1.3, with our own scripts for the force constants", "known_error": "In our tests near 300 K, some in PBEsol, crystals that were too anharmonic for this method or had imaginary modes came out at 0.3 to 4 times the measured value."}, "notes": ["The crystal is taken as perfectly ordered, and any mixing of its elements on one kind of site, as in a solid solution, would usually lower the conductivity, and greatly if their masses differ widely.", "An element's sites are numbered in the order in which the structure lists them.", "Wavevectors q are in the reciprocal axes of the conventional cell.", "The values leave out spin–orbit coupling.", "The remaining notes are on the crystal's structure and ground state.", "The gap in r²SCAN is typically 20 to 30% too narrow, by our tests."], "caution": "Some of these results are doubtful; see the notes after them.", "structure": {"cell": {"a": 22.432, "b": 3.822, "c": 17.837, "beta": 123.4}, "sites": [["Nb", "4c", 0.035, 0.0085, 0.2867], ["Nb", "4c", 0.0828, -0.0323, 0.619], ["Nb", "4c", 0.1311, 0.5122, 0.2324], ["Nb", "4c", 0.1333, 0.9962, 0.9543], ["Nb", "4c", 0.2011, 0.0061, 0.5262], ["Nb", "4c", 0.248, 0.5003, 0.1375], ["W", "2a", 0, 0.2537, 0], ["O", "2b", 0, -0.0071, 0.5], ["O", "4c", 0.0241, 0.0035, 0.6735], ["O", "4c", 0.0338, 0.5079, 0.0986], ["O", "4c", 0.0496, 0.0037, 0.8442], ["O", "4c", 0.0496, 0.5077, 0.2708], ["O", "4c", 0.072, 1.0018, 0.0137], ["O", "4c", 0.0903, 0.494, 0.6313], ["O", "4c", 0.1055, 0.0087, 0.2316], ["O", "4c", 0.1223, 0.007, 0.4038], ["O", "4c", 0.1479, 0.0019, 0.5749], ["O", "4c", 0.1494, 0.5006, 0.9908], ["O", "4c", 0.1748, -0.0022, 0.7504], ["O", "4c", 0.1793, 0.5054, 0.1763], ["O", "4c", 0.1969, 0.0029, 0.9189], ["O", "4c", 0.2067, 0.5074, 0.349], ["O", "4c", 0.2218, 0.5063, 0.5195], ["O", "4c", 0.2243, 1.0013, 0.1029]], "relaxed_in": "r²SCAN", "starting_structure": "a calculated one from the Materials Project"}, "values": {"conductivity_W_per_m_K": null}, "ground_state": {"method": "r²SCAN", "program": "dft", "energy_above_hull_meV_per_atom": 0, "magnetic_order": "none"}, "notes_on_the_results": {"notes": ["The conductivity isn't settled, since at 600 K the calculated widths of its phonons are on average 10.8% of their frequencies, and we trust this perturbation theory only up to 8%. The fitted force constants give no imaginary phonon.", "The solution itself came to 2.10 W/(m K), as a mean over directions. That and the figures below may be far off, and count as no values. In our tests, crystals that were too anharmonic mostly came out at 0.4 to 0.9 times their measured conductivities, but CuI at 4 times. The force constants were fitted to the forces in 142 randomly displaced supercells, with Born charges found by perturbation theory with r²SCAN.", "By direction, the solution came to 1.99 W/(m K) along a, 2.18 along b and 2.02 along c, and its principal values are 1.95, 2.18 and 2.18. The lowest lies 23° from a. These values by direction aren't settled, since the mesh of phonons is too coarse for them.", "The heat capacity is 2.74 MJ/(m³ K). In displacements as large as classical thermal motion's, the cubic forces are 21% of the harmonic ones. The strongest bonds set that figure, which says little of a loosely held atom. Over all the modes, most of which carry little heat, the phonons' widths are on average 10.8% of their frequencies. Four-phonon collisions make 17% of the scattering of those that carry the heat.", "Half of the heat is carried by phonons below 56 cm⁻¹, and nine tenths below 348, in a spectrum that reaches 1024. Half is carried by free paths of over 7.9 nm, in modes that hold 0.42% of the heat capacity. Half is carried by phonons that are faster than 2.8 km/s, and half by those that live longer than 2.9 ps. These medians follow whichever modes still carry the heat, so more scattering can raise them.", "By frequency, in steps of 100 cm⁻¹ from zero, the shares of the heat are 69, 7, 10, 7, 2 and 1%, with 4% above 600. By branch, counted from the lowest at each wavevector, the first 6 carry 29, 23, 7, 2, 1 and 2%, and the other 132 together 35%.", "These are the 8 modes with the largest shares of the heat on this mesh of 90 wavevectors, each with its number of equivalent wavevectors, its frequency, speed and lifetime, and their joint share: branch 1 at q = (1/3, 0, 0), ×2, 19 cm⁻¹, 3.1 km/s, 39 ps, 6.2%; branch 2 at q = (1/3, 0, −1/3), ×2, 26 cm⁻¹, 6.0 km/s, 9.1 ps, 6.1%; branch 1 at q = (1/3, 0, −1/3), ×2, 20 cm⁻¹, 2.9 km/s, 30 ps, 4.7%; branch 3 at q = (1/3, 0, 0), ×2, 42 cm⁻¹, 7.3 km/s, 4.5 ps, 3.9%; branch 1 at q = (0, 0, 1/3), ×2, 24 cm⁻¹, 3.0 km/s, 22 ps, 3.9%; branch 2 at q = (0, 0, 1/3), ×2, 29 cm⁻¹, 5.5 km/s, 6.4 ps, 3.8%; branch 2 at q = (1/3, 0, 0), ×2, 31 cm⁻¹, 6.1 km/s, 4.2 ps, 2.6%; branch 2 at q = (2/3, 0, −1/3), ×2, 34 cm⁻¹, 4.9 km/s, 5.5 ps, 2.4%. The modes nearest Γ also stand for the longer waves that the mesh misses, so their shares, and those of the lowest frequencies, depend on the mesh. The four-phonon rates are sampled at random, so the lifetime and share of a mode that is scattered mostly that way can be far off.", "It would be 9% higher without four-phonon scattering, the same with one isotope of each element, and the same by relaxation times. Tunnelling between modes gives 63% of it, or 1.3 W/(m K), which is left out of the shares of the heat above. In grains of 100 nm, whose walls scatter every phonon, it is 1.99 W/(m K), or 95% as much. That includes 1.3 W/(m K) of tunnelling, which was calculated again with the walls' scattering added to the modes' widths. Of the heat in those grains, tunnelling aside, half is carried below 58 cm⁻¹ and nine tenths below 364, and the lowest three branches carry 53%. Tunnelling isn't calculated again for the mean values without four-phonon scattering and with one isotope of each element, but is held at 1.3 W/(m K).", "By the fitted force constants, the lowest optical mode at Γ is 53 cm⁻¹, moving the atoms mostly along b, with 60% of its kinetic energy on Nb (35% on Nb2 and 14% on Nb5), 26% on O and 14% on W; and the lowest mode of the waves that double the cell, at q = (0, 0, 1/2), is 34 cm⁻¹, moving the atoms mostly along b, with 55% of its kinetic energy on Nb (18% on Nb4 and 15% on Nb6), 26% on O and 19% on W. Under 40 cm⁻¹ the fit can be off by tens of cm⁻¹, and can hide a weak instability. A mode can be low because its atoms are heavy, so these shares needn't show which atom is held most loosely.", "At 600 K its phonons are strongly damped. Heat then also shifts their frequencies, which is left out, and can change the value by a third or more.", "A separate calculation of its harmonic spectrum, by frozen waves, found no imaginary mode at its own wavevectors."]}, "run_times": {"this_property": ["Drawing of randomly displaced supercells: 11 s on 4 vCPUs (AMD EPYC).", "r²SCAN single point, 146 runs: from 8 s (138 atoms, 2 k-points) to 2.0 min (230 atoms, 4 k-points) on 16 vCPUs, summing to 87 min.", "r²SCAN DFPT permittivity and Born charges with their ground state (46 atoms, 40 k-points, further k-points of its own for the field's response): 2.8 min on 16 vCPUs (Intel Xeon).", "phono3py and FourPhonon, phonon Boltzmann transport with three-phonon scattering and randomly sampled four-phonon processes, after a fit of force constants to given forces (46 atoms, 90 three-phonon q-points): 89 min on 16 vCPUs (AMD EPYC).", "Together these used 47 vCPU-hours."]}}